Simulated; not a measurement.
{"formula": "Cu2PSe3", "space_group": "Imm2", "property": "electric field gradients and quadrupole couplings", "method": {"name": "r²SCAN", "program": "dft", "known_error": "In our tests on 74 crystals, 83 quadrupole couplings of various elements lay typically 10% from the measured ones, and within 25% four times in five, though small ones can be far off."}, "notes": ["The gradients are for atoms at rest. Vzz is the tensor's principal value of largest size. A coupling is the size of eQVzz/h, for the isotope's tabulated quadrupole moment Q (Stone, IAEA, INDC(NDS)-0833, 2021). A site's number counts its element's sites in the structure's order."], "caution": "Some of these results are doubtful; see the notes after them.", "structure": {"cell": {"a": 4.315, "b": 11.357, "c": 5.032}, "sites": [["Cu", "4d", 0, 0.3358, 0], ["P", "2a", 0, 0, 0.0044], ["Se", "2b", 0, 0.5, 0.3044], ["Se", "4d", 0, 0.1611, 0.2729]], "relaxed_in": "r²SCAN", "starting_structure": "a calculated one from the Alexandria database"}, "values": {"sites": {"Cu": {"Vzz_1e21_V_per_m2": -0.93, "asymmetry": 0.17, "Vzz_axis": "along a", "isotope": "63Cu", "quadrupole_coupling_size_MHz": 4.93, "highest_NQR_line_MHz": 2.48}, "P": {"Vzz_1e21_V_per_m2": -4.3, "asymmetry": 0.38}, "Se1": {"Vzz_1e21_V_per_m2": 41.8, "asymmetry": 0.52}, "Se2": {"Vzz_1e21_V_per_m2": 37.8, "asymmetry": 0.13}}}, "ground_state": {"method": "r²SCAN", "program": "dft", "energy_above_hull_meV_per_atom": 46, "magnetic_order": "none"}, "notes_on_the_results": {"notes": ["By Löwdin's projections, Cu's d orbitals hold 9.81 electrons, and dxy + dx²−y² − (dxz + dyz)/2 − dz² is +0.01, with z along the axis of Vzz. These counts move charge from anions to cations, so they compare only between sites with like neighbours, and to about 0.03 electron. A positive imbalance makes Vzz more positive, but uneven p orbitals, which aren't counted, often outweigh it.", "At P, Se1 and Se2, a coarser mesh of k-points may change the gradient by up to a quarter, or by 0.04 × 10²¹ V/m² where it is small."]}, "run_times": {"this_property": ["r²SCAN single point with electric field gradients, 2 runs (6 atoms): 16 s (1,600 k-points) and 32 s (3,200 k-points) on 16 vCPUs (AMD EPYC).", "r²SCAN single point (6 atoms, 768 k-points): 48 s on 4 vCPUs (AMD EPYC).", "Together these used 16 vCPU-minutes."]}}